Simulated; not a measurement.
{"series": "Core levels of the products of the adsorption of fluorinating gases on Si₀.₅Ge₀.₅(100)-(2×1), with one H on each dimer atom", "what_changes": "the gas", "about": "These values are gathered from the members' own records, and the series may have further members that aren't given here. A pair of members is compared in the methods that have both. The methods disagree on it if two put it in opposite orders, each by more than any stated margin, and it's otherwise too close to tell if one is within that margin. Signs are counted likewise. A percentage is null where the mean size is within the margin. Agreement between methods doesn't show that they're right.", "quantities": [{"quantity": "F 1s binding energy from the clean face's vacuum level, in eV", "methods_and_checks": ["Plane-wave PAW DFT in VASP 6.6.1, as the difference of total energies with and without a core hole, corrected on a surface for the hole's periodic images. Each functional takes the same structure, which r²SCAN+rVV10 in our DFT code relaxed, mostly from a learned potential's proposal. Each element's binding energies are tied to one measured line, so the functionals' agreement on their size shows little, and it's their changes between members that test them. The runs have a frozen core, and on our test molecules r²SCAN's 2p shifts of Al, Si, P and S were on average 6 to 7% larger than all-electron PySCF's, by up to 0.6 eV, and some metals' were off by as large a share or more. A small shift whose initial- and final-state parts nearly cancel can be off by a larger one. A member with unlike atoms of an element gives the sort that its note names. Unless the quantity names an element, that atom can be of another element from one member to the next, as the one that binds comes first. Outside metals each face has its own zero, its vacuum level, so a change of binding energy between faces includes that of their potentials, and spectra wouldn't show it as it stands. Members can differ in their site and coverage, and their own records have the known errors."], "members": [{"member": "F2", "note": "1s of F, bonded to Si of the surface", "r²SCAN": 690.72, "HSE06": 690.61, "PBEsol": 690.63}, {"member": "NF3", "note": "1s of F, bonded to Si of the surface", "r²SCAN": 690.31, "HSE06": 690.19, "PBEsol": 690.23}, {"member": "SF4", "note": "1s of F, bonded to Si of the surface; its sort is unchecked against measurements", "r²SCAN": 690.27, "HSE06": 690.14, "PBEsol": 690.18}, {"member": "SF6", "note": "1s of F, bonded to Si of the surface; its sort is unchecked against measurements", "r²SCAN": 690.6, "HSE06": 690.49, "PBEsol": 690.49}, {"member": "ClF3", "note": "1s of F, bonded to Si of the surface; the mean of 2 at 690.19 and 1 at 690.33 in r²SCAN", "r²SCAN": 690.24, "HSE06": 690.09, "PBEsol": 690.15}, {"member": "XeF2", "note": "1s of F, bonded to Ge of the surface; its sort is unchecked against measurements", "r²SCAN": 688.87, "HSE06": 688.77, "PBEsol": 688.87}], "agreement": {"margin": 0.1, "all methods": {"on_each_member's_sign": {"agree": 6, "disagree": 0}, "on_each_pair's_order": {"agree": 12, "disagree": 0, "too_close_to_tell": 3}}, "HSE06 against r²SCAN": {"on_each_member's_sign": {"agree": 6, "disagree": 0}, "on_each_pair's_order": {"agree": 12, "disagree": 0, "too_close_to_tell": 3}, "mean_difference": -0.12, "mean_absolute_difference_as_percent_of_the_mean_size": 0.0, "mean_absolute_difference_in_changes_between_members_as_percent_of_their_mean_size": 3.1}, "PBEsol against r²SCAN": {"on_each_member's_sign": {"agree": 6, "disagree": 0}, "on_each_pair's_order": {"agree": 12, "disagree": 0, "too_close_to_tell": 3}, "mean_difference": -0.0767, "mean_absolute_difference_as_percent_of_the_mean_size": 0.0, "mean_absolute_difference_in_changes_between_members_as_percent_of_their_mean_size": 5.6}}}, {"quantity": "shift of the named atom's line from the free molecule's, in eV", "methods_and_checks": ["Plane-wave PAW DFT in VASP 6.6.1, as the difference of total energies with and without a core hole, corrected on a surface for the hole's periodic images. Each functional takes the same structure, which r²SCAN+rVV10 in our DFT code relaxed, mostly from a learned potential's proposal. Each element's binding energies are tied to one measured line, so the functionals' agreement on their size shows little, and it's their changes between members that test them. The runs have a frozen core, and on our test molecules r²SCAN's 2p shifts of Al, Si, P and S were on average 6 to 7% larger than all-electron PySCF's, by up to 0.6 eV, and some metals' were off by as large a share or more. A small shift whose initial- and final-state parts nearly cancel can be off by a larger one. A member with unlike atoms of an element gives the sort that its note names. Unless the quantity names an element, that atom can be of another element from one member to the next, as the one that binds comes first. Outside metals each face has its own zero, its vacuum level, so a change of binding energy between faces includes that of their potentials, and spectra wouldn't show it as it stands. Members can differ in their site and coverage, and their own records have the known errors."], "members": [{"member": "F2", "note": "1s of F, bonded to Si of the surface; counted from free F2's F bonded to F", "r²SCAN": -6.03, "HSE06": -6.13, "PBEsol": -6.21}, {"member": "NF3", "note": "1s of F, bonded to Si of the surface; counted from free NF3's F bonded to N", "r²SCAN": -4.49, "HSE06": -4.66, "PBEsol": -4.54}, {"member": "SF4", "note": "2p3/2 of S in F3S, bonded to 3 F, and to Ge of the surface; counted from free SF4's S bonded to 4 F; its own record has a doubt; its sort is unchecked against measurements. Its energy was slow to settle, probably as electrons drifted into a level that the hole pulls down, so every functional's value may include some or all of that transfer.", "r²SCAN": -6.36, "HSE06": -6.46, "PBEsol": -6.2}, {"member": "SF6", "note": "1s of F, bonded to Si of the surface; counted from free SF6's F bonded to S; its sort is unchecked against measurements", "r²SCAN": -4.28, "HSE06": -4.4, "PBEsol": -4.3}, {"member": "ClF3", "note": "2p3/2 of Cl, bonded to Si of the surface; counted from free ClF3's Cl bonded to 3 F", "r²SCAN": -9.02, "HSE06": -9.42, "PBEsol": -8.85}, {"member": "XeF2", "note": "1s of F, bonded to Ge of the surface; counted from free XeF2's F bonded to Xe; its sort is unchecked against measurements", "r²SCAN": -2.47, "HSE06": -2.45, "PBEsol": -2.6}], "agreement": {"margin": 0.1, "all methods": {"on_each_member's_sign": {"agree": 6, "disagree": 0}, "on_each_pair's_order": {"agree": 14, "disagree": 0, "too_close_to_tell": 1}}, "HSE06 against r²SCAN": {"on_each_member's_sign": {"agree": 6, "disagree": 0}, "on_each_pair's_order": {"agree": 15, "disagree": 0}, "mean_difference": -0.145, "mean_absolute_difference_as_percent_of_the_mean_size": 2.8, "mean_absolute_difference_in_changes_between_members_as_percent_of_their_mean_size": 5.7}, "PBEsol against r²SCAN": {"on_each_member's_sign": {"agree": 6, "disagree": 0}, "on_each_pair's_order": {"agree": 14, "disagree": 0, "too_close_to_tell": 1}, "mean_difference": -0.00833, "mean_absolute_difference_as_percent_of_the_mean_size": 2.2, "mean_absolute_difference_in_changes_between_members_as_percent_of_their_mean_size": 6.5}}}, {"quantity": "shift from the substrate's own line, of a surface atom that the species has changed, in eV", "methods_and_checks": ["Plane-wave PAW DFT in VASP 6.6.1, as the difference of total energies with and without a core hole, corrected on a surface for the hole's periodic images. Each functional takes the same structure, which r²SCAN+rVV10 in our DFT code relaxed, mostly from a learned potential's proposal. Each element's binding energies are tied to one measured line, so the functionals' agreement on their size shows little, and it's their changes between members that test them. The runs have a frozen core, and on our test molecules r²SCAN's 2p shifts of Al, Si, P and S were on average 6 to 7% larger than all-electron PySCF's, by up to 0.6 eV, and some metals' were off by as large a share or more. A small shift whose initial- and final-state parts nearly cancel can be off by a larger one. A member with unlike atoms of an element gives the sort that its note names. Unless the quantity names an element, that atom can be of another element from one member to the next, as the one that binds comes first. Outside metals each face has its own zero, its vacuum level, so a change of binding energy between faces includes that of their potentials, and spectra wouldn't show it as it stands. Members can differ in their site and coverage, and their own records have the known errors."], "members": [{"member": "F2", "note": "2p3/2 of surface Si bonded to 2 Ge, and to 2 F of the species", "r²SCAN": 2.23, "HSE06": 2.23, "PBEsol": 2.0}, {"member": "NF3", "note": "2p3/2 of surface Si bonded to H, Si and Ge, and to F of the species", "r²SCAN": 1.32, "HSE06": 1.32, "PBEsol": 1.15}, {"member": "SF4", "note": "2p3/2 of surface Si bonded to H, Si and Ge, and to F of the species; its sort is unchecked against measurements", "r²SCAN": 1.28, "HSE06": 1.27, "PBEsol": 1.11}, {"member": "SF6", "note": "2p3/2 of surface Si bonded to Si and Ge, and to 2 F of the species; its sort is unchecked against measurements", "r²SCAN": 2.26, "HSE06": 2.28, "PBEsol": 2.02}, {"member": "ClF3", "note": "2p3/2 of surface Si bonded to Si and Ge, and to 2 F of the species", "r²SCAN": 2.15, "HSE06": 2.16, "PBEsol": 1.93}, {"member": "XeF2", "note": "3d5/2 of surface Ge bonded to H and 2 Si, and to F of the species; its sort is unchecked against measurements", "r²SCAN": 1.04, "HSE06": 1.06, "PBEsol": 0.94}], "agreement": {"margin": 0.1, "all methods": {"on_each_member's_sign": {"agree": 6, "disagree": 0}, "on_each_pair's_order": {"agree": 11, "disagree": 0, "too_close_to_tell": 4}}, "HSE06 against r²SCAN": {"on_each_member's_sign": {"agree": 6, "disagree": 0}, "on_each_pair's_order": {"agree": 12, "disagree": 0, "too_close_to_tell": 3}, "mean_difference": 0.00667, "mean_absolute_difference_as_percent_of_the_mean_size": 0.6, "mean_absolute_difference_in_changes_between_members_as_percent_of_their_mean_size": 2.2}, "PBEsol against r²SCAN": {"on_each_member's_sign": {"agree": 6, "disagree": 0}, "on_each_pair's_order": {"agree": 11, "disagree": 0, "too_close_to_tell": 4}, "mean_difference": -0.188, "mean_absolute_difference_as_percent_of_the_mean_size": 11.0, "mean_absolute_difference_in_changes_between_members_as_percent_of_their_mean_size": 9.5}}}, {"quantity": "S 2p3/2 binding energy from the clean face's vacuum level, in eV", "methods_and_checks": ["Plane-wave PAW DFT in VASP 6.6.1, as the difference of total energies with and without a core hole, corrected on a surface for the hole's periodic images. Each functional takes the same structure, which r²SCAN+rVV10 in our DFT code relaxed, mostly from a learned potential's proposal. Each element's binding energies are tied to one measured line, so the functionals' agreement on their size shows little, and it's their changes between members that test them. The runs have a frozen core, and on our test molecules r²SCAN's 2p shifts of Al, Si, P and S were on average 6 to 7% larger than all-electron PySCF's, by up to 0.6 eV, and some metals' were off by as large a share or more. A small shift whose initial- and final-state parts nearly cancel can be off by a larger one. A member with unlike atoms of an element gives the sort that its note names. Unless the quantity names an element, that atom can be of another element from one member to the next, as the one that binds comes first. Outside metals each face has its own zero, its vacuum level, so a change of binding energy between faces includes that of their potentials, and spectra wouldn't show it as it stands. Members can differ in their site and coverage, and their own records have the known errors."], "members": [{"member": "SF4", "note": "2p3/2 of S in F3S, bonded to 3 F, and to Ge of the surface; its own record has a doubt; its sort is unchecked against measurements. Its energy was slow to settle, probably as electrons drifted into a level that the hole pulls down, so every functional's value may include some or all of that transfer.", "r²SCAN": 171.05, "HSE06": 171.3, "PBEsol": 170.85}, {"member": "SF6", "note": "2p3/2 of S in F4S (which has no bond to the surface), bonded to 4 F; its own record has a doubt; its sort is unchecked against measurements. Its energy was slow to settle, probably as electrons drifted into a level that the hole pulls down, so every functional's value may include some or all of that transfer.", "HSE06": 174.4, "PBEsol": 173.52}]}]}